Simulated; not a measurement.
{"material": "amorphous Zn₆₅In₃₀Ga₅ oxide", "family": "amorphous oxide semiconductors", "design": {"base": "Zn", "second": "Ga", "second_percent": 5, "third": "In", "third_percent": 30, "fourth": null, "fourth_percent": 0}, "nominal_atomic_percent": {"Ga": 2.3, "In": 13.79, "O": 54.02, "Zn": 29.89}, "method": "One cell of this glass, which learned potentials quenched from the melt and DFT then relaxed. One cell's values scatter about the glass's. Springs kept the hot anions from pairing. So fast a quench leaves more disorder than a real glass has, and the composition may really crystallise or unmix. VASP then calculated the cells in r²SCAN+rVV10 at one k-point, without spin. A cell counts as relaxed if no force is over 0.15 eV/Å. A learned potential proposes how the ions follow a strain or a field, and directions in which it slides are pinned. That can leave one cell's modulus a fifth too high. The moduli are Voigt's averages, an upper bound. Neighbours are counted within 1.32 times the cation's usual distance to its three nearest anions, and their means are over the cations. The mean bond length averages each kind of bond's median. The formation energy is from the elements' crystals and molecules, whose runs had their own cutoff and k-meshes, with no correction. The electrons' responses are plain r²SCAN's. ε∞ is from our DFT code, by perturbation theory on a 3×3×3 mesh, with the cells as VASP had relaxed them. The ions' part of κ is VASP's, with Born charges from a finite field at one k-point. The spectrum is VASP's, of independent electrons on a 3×3×3 mesh, with the empty bands raised by HSE06's shift. Tauc's line is fitted where α is 30,000 to 200,000 per cm, and no gap is given where it ends well below the cells' lowest transitions. The index is at 633 nm, from our DFT code's ε∞, with that spectrum's dispersion.", "check_against_measurements": {"summary": "Against measurements on dense films and bulk glasses of oxides and oxynitrides, this method's mean error, and its root-mean-square error in a change, were: density 1% low and 5% (45 cases); Young's modulus 18% low and 21% (29 cases); index 1% high and 3% (34 cases); dielectric constant κ 3% low and 37% (76 cases); Tauc gap 13% low and 23% (31 cases, and 1 with no value). Over amorphous materials of all sorts, they were 1% high and 2% for 50 bond lengths, and 1% high and 13% for 53 coordination numbers. No formation energy or thermal conductivity was compared. Those cases had ε∞ from VASP's finite field at one k-point, so the index and κ with our DFT code's ε∞ haven't been compared with measurements.", "properties": {"density": {"bar": "met", "least_change_taken_as_resolved": "12%"}, "Young's modulus": {"bar": "missed, with an error in a change of 21% (23% among films), against a bar of 11% and 64% for predicting no change", "least_change_taken_as_resolved": "26%"}, "refractive index": {"bar": "missed, with an error in a change of 4.1% among films, against a bar of 3.5% and 19% for predicting no change", "least_change_taken_as_resolved": "7%"}, "dielectric constant κ": {"bar": "missed, with an error in a change of 37% (45% among films), against a bar of 15% and 90% for predicting no change", "least_change_taken_as_resolved": "57%"}, "mean bond length": {"bar": "missed, with an error in a change of 2.7% among films, against a bar of 2% and 22% for predicting no change", "least_change_taken_as_resolved": "4%"}, "mean coordination number": {"bar": "missed, with an error in a change of 13% (15% among films), against a bar of 10% and 69% for predicting no change", "least_change_taken_as_resolved": "17%"}}}, "atoms_in_the_cell": {"Ga": 2, "In": 14, "O": 54, "Zn": 30}, "density_g_per_cm3": 6.016, "youngs_modulus_gpa": 93.667, "mean_coordination": 4.478, "mean_bond_length_angstrom": 2.034, "formation_energy_ev_per_atom": -1.637, "static_dielectric_constant": 12.91, "refractive_index": 2.19, "bulk_modulus_gpa": 98.684, "shear_modulus_gpa": 34.903, "electronic_dielectric_constant": 4.401, "hse06_gap_between_levels_at_gamma_ev": 2.164, "failures": [], "structure_from_the_learned_potential": {"cubic_cell_side_angstrom": 10.868, "positions_angstrom": {"Ga": [[1.254, 3.813, 4.65], [6.84, 8.396, 4.248]], "In": [[2.8, 9.209, 3.392], [10.424, 5.06, 2.185], [10.311, 2.884, 10.089], [3.404, 5.245, 7.377], [6.452, 0.845, 5.575], [4.778, 3.259, 2.193], [2.885, 10.823, 0.53], [3.766, 8.014, 9.414], [6.224, 0.382, 10.3], [9.548, 9.996, 5.419], [10.554, 4.885, 6.978], [6.803, 6.13, 7.186], [7.795, 3.033, 1.136], [5.78, 0.272, 2.542]], "O": [[10.572, 4.704, 9.017], [6.05, 1.812, 1.061], [1.345, 2.192, 10.449], [10.216, 0.229, 3.836], [3.352, 1.677, 1.829], [10.499, 3.188, 5.462], [9.313, 4.421, 0.462], [10.431, 7.416, 9.506], [4.963, 6.84, 8.01], [3.297, 9.198, 7.506], [9.366, 1.632, 0.676], [3.978, 0.781, 9.799], [7.656, 7.248, 10.583], [8.298, 2.724, 3.126], [3.775, 3.7, 8.978], [2.585, 6.194, 9.136], [5.899, 7.292, 5.385], [1.682, 4.35, 6.502], [8.17, 10.351, 9.597], [6.636, 7.564, 2.563], [5.429, 4.758, 3.657], [7.989, 10.752, 6.509], [0.952, 8.446, 3.965], [7.424, 4.956, 8.926], [4.679, 6.74, 0.038], [2.249, 8.988, 10.573], [0.803, 6.325, 0.99], [8.51, 5.118, 6.206], [4.302, 9.761, 1.865], [1.913, 1.256, 7.35], [2.606, 2.631, 4.443], [6.831, 1.92, 8.909], [5.282, 4.39, 6.753], [7.144, 10.201, 1.223], [0.481, 3.131, 2.603], [3.171, 4.447, 1.336], [1.128, 5.44, 3.748], [9.847, 9.052, 1.187], [4.841, 1.212, 6.909], [8.112, 7.734, 7.611], [2.745, 10.664, 4.913], [10.832, 9.742, 6.989], [1.561, 10.556, 2.157], [7.358, 2.71, 6.019], [9.622, 2.243, 8.162], [5.509, 9.443, 9.34], [10.702, 6.836, 6.267], [3.594, 7.283, 2.922], [5.439, 1.899, 3.929], [6.086, 10.052, 4.31], [6.359, 4.565, 1.143], [8.814, 5.527, 3.428], [8.654, 8.396, 4.441], [3.159, 6.671, 5.732]], "Zn": [[10.789, 9.562, 2.779], [4.929, 7.883, 1.565], [2.121, 1.121, 3.365], [1.904, 2.926, 1.267], [4.399, 10.641, 8.149], [1.358, 6.948, 5.076], [6.349, 5.791, 10.441], [4.452, 6.237, 4.357], [2.328, 6.04, 2.178], [9.186, 6.644, 5.017], [7.883, 3.363, 7.841], [4.417, 8.016, 6.499], [8.411, 0.688, 8.169], [9.936, 1.769, 2.782], [8.628, 3.643, 4.772], [10.057, 8.095, 7.746], [3.259, 1.533, 5.856], [7.939, 8.352, 1.257], [0.247, 1.996, 6.908], [3.63, 5.052, 10.421], [9.007, 10.646, 0.448], [7.318, 8.611, 9.105], [9.002, 5.97, 9.838], [1.795, 10.101, 6.612], [5.809, 3.555, 5.105], [5.306, 2.843, 8.122], [0.876, 6.001, 9.882], [2.64, 2.092, 9.021], [0.464, 8.336, 0.12], [6.999, 5.602, 2.702]]}}, "structure_relaxed_by_dft": {"cubic_cell_side_angstrom": 10.806, "positions_angstrom": {"Ga": [[1.259, 3.805, 4.611], [6.816, 8.344, 4.22]], "In": [[2.78, 9.177, 3.365], [10.349, 5.048, 2.169], [10.275, 2.827, 10.03], [3.4, 5.215, 7.338], [6.429, 0.825, 5.543], [4.726, 3.241, 2.186], [2.805, 10.805, 0.494], [3.729, 7.984, 9.351], [6.176, 0.359, 10.254], [9.508, 9.934, 5.416], [10.505, 4.846, 6.943], [6.774, 6.076, 7.133], [7.721, 3.003, 1.081], [5.715, 0.269, 2.533]], "O": [[10.559, 4.629, 8.972], [5.984, 1.796, 1.052], [1.353, 2.065, 10.398], [10.174, 0.263, 3.86], [3.318, 1.667, 1.82], [10.442, 3.169, 5.413], [9.258, 4.385, 0.449], [10.346, 7.357, 9.466], [4.954, 6.793, 7.979], [3.283, 9.14, 7.448], [9.317, 1.611, 0.673], [3.97, 0.783, 9.738], [7.603, 7.197, 10.519], [8.203, 2.702, 3.079], [3.758, 3.69, 8.939], [2.561, 6.178, 9.059], [5.894, 7.22, 5.359], [1.691, 4.318, 6.468], [8.125, 10.261, 9.553], [6.585, 7.51, 2.547], [5.385, 4.716, 3.629], [7.917, 10.629, 6.494], [0.938, 8.449, 4.011], [7.396, 4.918, 8.873], [4.628, 6.713, 0.037], [2.202, 8.965, 10.47], [0.788, 6.307, 0.985], [8.474, 5.078, 6.176], [4.247, 9.721, 1.817], [1.93, 1.257, 7.274], [2.64, 2.66, 4.374], [6.833, 1.926, 8.921], [5.273, 4.359, 6.725], [7.1, 10.138, 1.242], [0.463, 3.123, 2.582], [3.128, 4.429, 1.336], [1.097, 5.441, 3.729], [9.776, 8.974, 1.206], [4.844, 1.234, 6.886], [8.06, 7.703, 7.514], [2.739, 10.628, 4.876], [10.768, 9.736, 7.007], [1.509, 10.499, 2.132], [7.347, 2.669, 5.978], [9.589, 2.202, 8.107], [5.471, 9.377, 9.278], [10.65, 6.804, 6.264], [3.572, 7.265, 2.915], [5.383, 1.876, 3.93], [6.002, 9.973, 4.3], [6.288, 4.534, 1.112], [8.752, 5.5, 3.41], [8.642, 8.368, 4.368], [3.157, 6.637, 5.71]], "Zn": [[10.691, 9.508, 2.792], [4.9, 7.863, 1.544], [2.08, 1.123, 3.347], [1.875, 2.911, 1.253], [4.377, 10.592, 8.081], [1.361, 6.93, 5.074], [6.29, 5.76, 10.356], [4.427, 6.194, 4.327], [2.315, 6.024, 2.175], [9.148, 6.615, 4.992], [7.873, 3.333, 7.78], [4.431, 7.983, 6.456], [8.376, 0.66, 8.131], [9.859, 1.76, 2.762], [8.58, 3.624, 4.715], [9.996, 8.064, 7.722], [3.295, 1.553, 5.784], [7.887, 8.285, 1.256], [0.247, 1.953, 6.831], [3.599, 5.038, 10.37], [8.961, 10.568, 0.456], [7.273, 8.541, 9.035], [8.956, 5.911, 9.805], [1.79, 10.058, 6.57], [5.781, 3.521, 5.081], [5.314, 2.841, 8.12], [0.875, 5.959, 9.825], [2.637, 2.083, 8.938], [0.454, 8.283, 0.134], [6.946, 5.558, 2.669]]}}, "run_times": ["melt and quench on the learned potential PET-MAD-S 1.6, 6 runs (98 to 100 atoms): 4,355 to 5,673 s each on 4 vCPUs (Intel Xeon).", "r²SCAN response to a field in our DFT code, 4 runs (98 to 100 atoms): 26 to 36 s each on one H100."]}